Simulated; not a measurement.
{"formula": "Ca7InN4", "space_group": "Pbam", "property": "magnetic ground state among collinear orders", "method": {"name": "r²SCAN", "program": "dft", "known_error": "On metals with no moment on V to Ni or in an f shell in our tests, it told rightly whether a magnet has a net moment or is an antiferromagnet in 4 of 7, gave moments to 7 of 18 that have no magnetic order, and made weak magnets' moments several times too large. Its competing phases and elements may have used any of our builds. Put on one zero, their energies agreed within 0.13 meV per atom in nine of ten, but about one magnetic run in fifty ended in another state."}, "notes": ["The moments are spins alone, and a site's is that within a sphere whose radius is about 0.4 of its atom's shortest bond.", "A label such as N1 counts that element's sites, in the structure's order."], "caution": "Some of these results are doubtful; see the notes after them.", "values": {"magnetic_order": "antiferromagnetic", "kind_of_order_is_decided_in_this_method": true, "net_moment_μB_per_formula_unit": 0.0, "site_moments_μB": {"In": [0.28, -0.28], "N1": [0.04, -0.04]}, "list_of_orders": [{"order": "the ground state's order (spins opposed in all of the In–In pairs at 3.57 Å and none at 8.39 Å)", "energy_meV_per_magnetic_atom": -26}, {"order": "spins opposed in all of the In–In pairs at 3.57 Å and half at 8.39 Å", "energy_meV_per_magnetic_atom": -26}, {"order": "spins opposed in all of the In–In pairs at 3.57 Å and all at 8.39 Å", "energy_meV_per_magnetic_atom": -26}, {"order": "no moments", "energy_meV_per_magnetic_atom": 0}]}, "structure": {"cell": {"a": 11.601, "b": 12.006, "c": 3.603}, "sites": [["Ca", "2a", 0, 0, 0], ["Ca", "4g", 0.2354, 0.1717, 0], ["Ca", "4h", 0.0212, 0.7667, 0.5], ["Ca", "4h", 0.2325, 0.929, 0.5], ["In", "2c", 0, 0.5, 0], ["N", "4g", 0.1411, 0.8322, 0], ["N", "4h", 0.13, 0.1019, 0.5]], "relaxed_in": "r²SCAN", "starting_structure": "a calculated one from the Materials Project"}, "ground_state": {"method": "r²SCAN", "program": "dft", "energy_above_hull_meV_per_atom": 9}, "notes_on_the_results": {"notes": ["By their coarse meshes of k-points, the list's energies can be several meV off.", "The crystal's relaxation began in space group P2_12_12 with 24 atoms in the primitive cell, and ended within 0.03 Å of the higher symmetry of space group Pbam.", "Spins are opposed in all of the In–In pairs at 3.60 Å. The spins form alternating (001) layers, 3.6 Å apart. Only some starts reach its moments, and DFT often gives such a metal moments that the real one lacks, so this one's may not be real.", "This is the lowest state found from eight collinear starts. The list's distances and energies, per In, are from rougher runs with fewer k-points, on the structure relaxed from parallel spins. With the two compared states relaxed and with the full k-points, this state lies 30 meV per In below the state without moments.", "The ground state's bands, in r²SCAN, touch or overlap only slightly, and that functional can close a real gap."]}}